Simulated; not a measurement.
{"formula": "La3Ni8Au", "space_group": "R3m", "property": "electric field gradients and quadrupole couplings", "method": {"name": "r²SCAN", "program": "our DFT code", "known_error": "These runs use our DFT code's usual PAW data, as the ground state did."}, "notes": ["The gradients are for atoms at rest. Vzz is the tensor's principal value of largest size. A coupling is the size of eQVzz/h, for the isotope's tabulated quadrupole moment Q (Stone, IAEA, INDC(NDS)-0833, 2021). A site's number counts its element's sites in the structure's order.", "Spin–orbit coupling is left out, which can move the gradients at and beside Au. In our tests it moved some heavy elements' by next to nothing, and Bi's in Bi₂Se₃ by over half.", "The gradients are those of the magnetic state, whose order, uneven filling of the orbitals or slight distortion can give a site a gradient or an asymmetry that the structure's symmetry forbids. Where it makes a site's atoms differ, the largest is given. An NQR line leaves out the hyperfine field of that order, which would split it."], "caution": "Some of these results are doubtful; see the notes after them.", "values": {"sites": {"La1": {"Vzz_1e21_V_per_m2": 18.6, "asymmetry": 0.0, "isotope": "139La", "quadrupole_coupling_size_MHz": 92.5, "highest_NQR_line_MHz": 19.8}, "La2": {"Vzz_1e21_V_per_m2": 1.04, "asymmetry": 0.0, "isotope": "139La", "quadrupole_coupling_size_MHz": 5.2, "highest_NQR_line_MHz": 1.11}, "La3": {"Vzz_1e21_V_per_m2": -13.2, "asymmetry": 0.0, "isotope": "139La", "quadrupole_coupling_size_MHz": 66.0, "highest_NQR_line_MHz": 14.1}, "Ni1": {"Vzz_1e21_V_per_m2": -0.79, "asymmetry": 0.0, "isotope": "61Ni", "quadrupole_coupling_size_MHz": 3.1, "highest_NQR_line_MHz": 1.55}, "Ni2": {"Vzz_1e21_V_per_m2": -5.36, "asymmetry": 0.0, "isotope": "61Ni", "quadrupole_coupling_size_MHz": 21.0, "highest_NQR_line_MHz": 10.5}, "Ni3": {"Vzz_1e21_V_per_m2": 5.11, "asymmetry": 0.42, "isotope": "61Ni", "quadrupole_coupling_size_MHz": 20.0, "highest_NQR_line_MHz": 10.3}, "Ni4": {"Vzz_1e21_V_per_m2": -3.89, "asymmetry": 0.92, "isotope": "61Ni", "quadrupole_coupling_size_MHz": 15.2, "highest_NQR_line_MHz": 8.62}, "Au": {"Vzz_1e21_V_per_m2": -2.33, "asymmetry": 0.0, "Vzz_axis": "along c (towards a neighbouring La)", "isotope": "197Au", "quadrupole_coupling_size_MHz": 30.8, "highest_NQR_line_MHz": 15.4}}}, "structure": {"cell": {"a": 5.058, "c": 25.118}, "sites": [["La", "3a", 0, 0, 0], ["La", "3a", 0, 0, 0.1285], ["La", "3a", 0, 0, 0.5145], ["Ni", "3a", 0, 0, 0.3179], ["Ni", "3a", 0, 0, 0.8187], ["Ni", "9b", 0.1686, 0.8314, 0.4001], ["Ni", "9b", 0.1679, 0.8321, 0.9028], ["Au", "3a", 0, 0, 0.6348]], "relaxed_in": "r²SCAN", "starting_structure": "a guess, made by putting other elements into a known structure and scaling its cell"}, "ground_state": {"method": "r²SCAN", "program": "our DFT code", "energy_above_hull_meV_per_atom": 80, "magnetic_order": "ferromagnetic", "kind_of_order_is_decided_in_this_method": false}, "notes_on_the_results": {"notes": ["By Löwdin's projections in our DFT code, Au's d orbitals hold 9.61 electrons, and dxy + dx²−y² − (dxz + dyz)/2 − dz² is 0.00, with z along the axis of Vzz. These counts move charge from anions to cations, so they compare only between sites with like neighbours, and to about 0.03 electron. A positive imbalance makes Vzz more positive, but uneven p orbitals, which aren't counted, often outweigh it.", "The gradient at Au is less sure than the known error says. Those of linear gold(I) were 11 to 38% too small, and those of square-planar gold(III) up to 1.9 mm/s off, most of all where the measured one is near zero.", "The gradient at Ni1, Ni2, Ni3 and Ni4 is less sure than the known error says. In our repeats of gradients over 0.3 × 10²¹ V/m² that passed our other checks, our DFT code's and VASP's sizes differed by over a quarter at 17 of 48 sites of Ni, against 4% of the sites of most other elements.", "At La1, La2, La3, Ni1, Ni2, Ni3 and Ni4, a coarser mesh of k-points may change the gradient by up to a quarter, or by 0.04 × 10²¹ V/m² where it is small.", "Where the asymmetry is near 1, Vzz's sign and axis say little.", "The remaining notes are on the crystal's structure and ground state.", "DFT often gives a metal weak moments that the real one lacks, so this one's may not be real."]}, "run_times": {"this_property": ["Our DFT code, r²SCAN single point with electric field gradients (12 atoms, 1,323 k-points, spin-polarised): 3.8 min on 16 vCPUs (Intel Xeon).", "Our DFT code, r²SCAN single point with electric field gradients on a coarser k-mesh as a check (12 atoms, 500 k-points, spin-polarised): 3.3 min on 4 vCPUs (Intel Xeon).", "Our DFT code, r²SCAN single point (12 atoms, 500 k-points, spin-polarised): 2.8 min on 16 vCPUs (Intel Xeon).", "Together these used 2.0 vCPU-hours."]}}